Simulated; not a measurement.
{"formula": "GaAl3Sb4", "space_group": "P-43m", "property": "point defect", "of": {"defect": "interstitial H"}, "method": {"name": "DD-RSH-CAM supercell at one k-point, with the atoms held where r²SCAN+rVV10 left them after a search in PBEsol, and corrected for its size", "program": "Our DFT code for the hybrid's energies, with VASP 6.6.1 for the search and the defect's orbitals, our DFT code for the band gap and the permittivities, and pydefect 0.10.1 for the correction", "known_error": "Hydrogen's levels were 0.13 eV from measured ones on average in eight semiconductors. Those checks against measurement, and any on this hybrid's levels in the notes, took its energies from VASP, and weren't repeated with our DFT code's, which are used here."}, "notes": ["Charges from +1 to −1 were calculated, in a supercell of 48 atoms whose images lie 10.6 Å apart. There, at one mean-value k-point, away from Γ, VASP relaxed ten defect structures with PBEsol, and then, with r²SCAN+rVV10, the best at each charge that the defect held. A relaxation stops, often at its first step in the second functional, once it is predicted to gain under 4 meV more in the first or 8 meV in the second, and that gain is counted. One that runs out of steps may have up to 50 meV left. The size correction (after Kumagai and Oba) uses a static permittivity of 12.5.", "Only its likeliest places were calculated, so a lower one may have been missed. Only the nearest neighbours are listed, so longer bonds may be left out.", "The remaining notes are on the crystal's structure and ground state.", "Without spin–orbit coupling, a narrow gap in r²SCAN+rVV10 of a compound of Sb, Te, Hg or Tl can be too wide as well as too narrow.", "With spin–orbit coupling a gap in r²SCAN+rVV10 is usually too narrow, so it needn't be nearer the real one than the gap without."], "structure": {"cell": {"a": 6.146}, "sites": [["Ga", "1a", 0, 0, 0], ["Al", "3c", 0, 0.5, 0.5], ["Sb", "4e", 0.2494, 0.2494, 0.2494]], "relaxed_in": "r²SCAN+rVV10", "starting_structure": "an ordered model of a disordered alloy, made by putting other elements into a structure from the Materials Project or the Crystallography Open Database and relaxing it with the learned potential PET-OMat"}, "values": {"host_band_gap_eV": 1.23, "stable_charges": [1, -1], "transition_levels": [{"charges": "+1/-1", "above_valence_band_eV": 0.62, "below_conduction_band_eV": 0.61}]}, "ground_state": {"method": "r²SCAN+rVV10", "program": "our DFT code", "energy_above_hull_meV_per_atom": 2, "magnetic_order": "none"}, "notes_on_the_results": {"notes": ["VASP then ran DD-RSH-CAM on four of the defect's structures and on the perfect cell, with the atoms held. Those are the states that were stable in r²SCAN or might become so, and the hybrid hasn't tested any other charge. The valence-band top is the perfect cell's highest level, moved by r²SCAN's step from its k-point to the true top, and the gap of 1.2 eV is DD-RSH-CAM's by our DFT code. These values leave out spin–orbit coupling, which narrows the ground state's gap by 0.21 eV. DD-RSH-CAM's share of exact exchange falls from 100% at short range to 9% at long range, which is the inverse of the crystal's electronic permittivity, and is half way between at 0.4 Å. Our DFT code then ran each of VASP's DD-RSH-CAM supercells again, with its own PAW files, starting from VASP's spins, and sought no other spin. The hybrid's energies and forces, the potentials for its size corrections and the perfect cell's levels are all our DFT code's. VASP's runs give only the shapes and heights of the defect's orbitals, which decide whether a state counts, and the atoms' shares of the spin.", "As the Fermi level rises through the gap, the defect's charge goes from +1 to −1. (+1/−1) lies 0.62 eV above the valence-band top and 0.61 eV below the conduction-band bottom. It takes more than one electron at once (negative U), and there the charge 0 lies 0.41 eV higher.", "Counting from the valence-band top, the study from r²SCAN+rVV10's energies, in HSE06's gap of 1.1 eV, has (+1/−1) at 0.54 eV. That puts (+1/−1) 0.58 eV below HSE06's conduction-band bottom.", "At a charge of +1, it has 1 Sb at 1.74 Å and 1 Ga at 1.79 Å. At a charge of −1, it has 2 Al at 1.80 to 1.84 Å."]}, "run_times": {"this_property": ["Our DFT code, r²SCAN DFPT permittivity and Born charges with their ground state (8 atoms, 5×5×5 k-mesh, 7×7×7 k-mesh for the density and further k-points of its own for the field's response): 25 s on 16 vCPUs (AMD EPYC).", "Our DFT code, RPA@r²SCAN dielectric matrix at one q-point with its ground state (8 atoms, 4 k-points, 968 empty bands, 150 eV screening cutoff): 12 s on 16 vCPUs (AMD EPYC).", "Our DFT code, DD-RSH-CAM single point (8 atoms, 54 k-points): 22 s on 16 vCPUs (AMD EPYC).", "Our DFT code, r²SCAN single point, 2 runs (8 atoms): 5 s (54 k-points) and 8 s (256 k-points) on 4 vCPUs (AMD EPYC).", "Our DFT code, r²SCAN single point with band energies, 3 runs (8 atoms, 5×5×5 k-mesh): from 6 s (bands at 4 k-points) to 11 s (bands at 36 k-points) on 4 vCPUs (AMD EPYC), summing to 23 s.", "Our DFT code, HSE06 single point (8 atoms, 54 k-points): 17 s on 16 vCPUs (AMD EPYC).", "Our DFT code, r²SCAN DFPT Γ-point phonons, permittivity and Born charges with their ground state (8 atoms, 5×5×5 k-mesh, 7×7×7 k-mesh for the density and further k-points of its own for the field's response): 27 s on 16 vCPUs (AMD EPYC).", "pydefect, finite-size charge corrections, 17 runs: 2 to 3 s each on 4 vCPUs, summing to 43 s.", "Our DFT code, DD-RSH-CAM single point of a supercell, 5 runs (1 k-point): from 8.1 min (49 atoms) to 18 min (49 atoms, spin-polarised) on 4 vCPUs (Intel Xeon), summing to 61 min.", "Its runs, timed or not, include those on the perfect crystal, and the semilocal search for the defect's structures."]}}